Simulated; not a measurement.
{"formula": "HfWZn4", "space_group": "F-43m", "property": "electric field gradients and quadrupole couplings", "method": {"name": "r²SCAN", "program": "dft", "known_error": "In our tests on 74 crystals, 83 quadrupole couplings of various elements lay typically 10% from the measured ones, and within 25% four times in five, though small ones can be far off."}, "notes": ["The gradients are for atoms at rest. Vzz is the tensor's principal value of largest size. A coupling is the size of eQVzz/h, for the isotope's tabulated quadrupole moment Q (Stone, IAEA, INDC(NDS)-0833, 2021).", "Spin–orbit coupling is left out, which can move the gradients at and beside Hf and W. In our tests it moved some heavy elements' by next to nothing, and Bi's in Bi₂Se₃ by over half."], "values": {"sites": {"Hf": {"Vzz_1e21_V_per_m2": 0.0}, "W": {"Vzz_1e21_V_per_m2": 0.0}, "Zn": {"Vzz_1e21_V_per_m2": 5.29, "asymmetry": 0.0, "Vzz_axis": "along ⟨111⟩", "isotope": "67Zn", "quadrupole_coupling_size_MHz": 15.6, "highest_NQR_line_MHz": 4.68}}}, "structure": {"cell": {"a": 7.06}, "sites": [["Hf", "4a", 0, 0, 0], ["W", "4c", 0.25, 0.25, 0.25], ["Zn", "16e", 0.6244, 0.6244, 0.6244]], "relaxed_in": "r²SCAN", "starting_structure": "a calculated one from the Alexandria database"}, "ground_state": {"method": "r²SCAN", "program": "dft", "energy_above_hull_meV_per_atom": 60, "magnetic_order": "none"}, "notes_on_the_results": {"notes": ["Among the atoms of Zn, Vzz lies along 4 different directions."]}, "run_times": {"this_property": ["r²SCAN single point with electric field gradients, 2 runs (6 atoms): 19 s (13×13×13 k-mesh) and 30 s (17×17×17 k-mesh) on 4 vCPUs (AMD EPYC)."]}}